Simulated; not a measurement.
{"formula": "Pb15TiO17", "space_group": "Pmm2", "property": "Bader charges", "method": {"name": "r²SCAN+rVV10, with Bader's analysis of the density", "program": "our DFT code", "known_error": "In our tests on over 100 crystals, our DFT code's and VASP's mean charges of an element differed by 0.01 e in the median, and by about 0.3 e at most, in perchlorates, where our DFT code's match a calculation with all the electrons."}, "notes": ["Sites are numbered by element in the order of the structure's list, and are given only where an element's atoms differ by 0.05 e or more.", "A Bader charge is not an oxidation state: in a salt it's usually smaller, and in an alloy it also counts how the atoms share the space.", "Our own script averages the atoms' charges, and gives any maximum of the density on a bond between two like atoms of a non-metal or metalloid to those atoms.", "The values leave out spin–orbit coupling.", "The remaining notes are on the crystal's structure and ground state.", "The gap in r²SCAN+rVV10 is typically 20 to 30% too narrow, by our tests."], "values": {"mean_charges_e": {"Pb": 1.24, "Ti": 2.26, "O": -1.23}, "charges_of_unlike_sites_e": {"Pb1": 1.23, "Pb2": 1.22, "Pb3": 1.23, "Pb4": 1.24, "Pb5": 1.22, "Pb6": 1.22, "Pb7": 1.22, "Pb8": 1.33, "O1": -1.16, "O2": -1.23, "O3": -1.27, "O4": -1.22, "O5": -1.23, "O6": -1.23, "O7": -1.25, "O8": -1.23, "O9": -1.22, "O10": -1.23}, "mean_basin_volumes_Å3": {"Pb": 24.7, "Ti": 7.7, "O": 13.9}}, "structure": {"cell": {"a": 3.824, "b": 32.884, "c": 4.895}, "sites": [["Pb", "1a", 0, 0, 0], ["Pb", "2g", 0, 0.1264, 0], ["Pb", "2g", 0, 0.2527, 1], ["Pb", "2g", 0, 0.3792, 0.9961], ["Pb", "2h", 0.5, 0.0632, 0.5201], ["Pb", "2h", 0.5, 0.1896, 0.5202], ["Pb", "2h", 0.5, 0.3159, 0.52], ["Pb", "2h", 0.5, 0.4425, 0.4988], ["Ti", "1b", 0, 0.5, 0.9132], ["O", "1b", 0, 0.5, 0.2666], ["O", "1c", 0.5, 0, 0.7419], ["O", "1d", 0.5, 0.5, 0.7923], ["O", "2g", 0, 0.0632, 0.7782], ["O", "2g", 0, 0.1895, 0.7782], ["O", "2g", 0, 0.3159, 0.7779], ["O", "2g", 0, 0.444, 0.7815], ["O", "2h", 0.5, 0.1264, 0.742], ["O", "2h", 0.5, 0.2528, 0.742], ["O", "2h", 0.5, 0.379, 0.74]], "relaxed_in": "r²SCAN+rVV10", "starting_structure": "a calculated one from the Materials Project"}, "ground_state": {"method": "r²SCAN+rVV10", "program": "our DFT code", "energy_above_hull_meV_per_atom": 5, "magnetic_order": "none"}, "run_times": {"this_property": ["Our DFT code, r²SCAN+rVV10 single point with Bader charges (33 atoms, 64 k-points): 37 s on 16 vCPUs (AMD EPYC)."]}}